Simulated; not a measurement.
{"formula": "C7H19Cl2N3OPtS", "space_group": "Cc", "property": "electric field gradients and quadrupole couplings", "method": {"name": "r²SCAN+rVV10", "program": "dft", "known_error": "In our tests on 74 crystals, 83 quadrupole couplings of various elements lay typically 10% from the measured ones, and within 25% four times in five, though small ones can be far off."}, "notes": ["The gradients are for atoms at rest. Vzz is the tensor's principal value of largest size. A coupling is the size of eQVzz/h, for the isotope's tabulated quadrupole moment Q (Stone, IAEA, INDC(NDS)-0833, 2021). A site's number counts its element's sites in the structure's order.", "Spin–orbit coupling is left out, which can move the gradients at and beside Pt. In our tests it moved some heavy elements' by next to nothing, and Bi's in Bi₂Se₃ by over half.", "Our tests had no ²H, and no ¹⁴N in a molecule. Where water or a CH₃, NH₃ or NH₄ group turns, a measured coupling is an average, and can be far smaller.", "The remaining notes are on the crystal's structure and ground state.", "In a crystal of molecules, the gap in r²SCAN+rVV10 was typically 35 to 45% narrower than by G₀W₀ in our tests."], "values": {"sites": {"N1": {"Vzz_1e21_V_per_m2": -10.4, "asymmetry": 0.05, "isotope": "14N", "quadrupole_coupling_size_MHz": 5.13, "highest_NQR_line_MHz": 3.91}, "N2": {"Vzz_1e21_V_per_m2": -10.6, "asymmetry": 0.04, "isotope": "14N", "quadrupole_coupling_size_MHz": 5.24, "highest_NQR_line_MHz": 3.99}, "N3": {"Vzz_1e21_V_per_m2": -6.36, "asymmetry": 0.43, "isotope": "14N", "quadrupole_coupling_size_MHz": 3.15, "highest_NQR_line_MHz": 2.69}, "H1": {"Vzz_1e21_V_per_m2": 2.76, "asymmetry": 0.03, "isotope": "2H", "quadrupole_coupling_size_MHz": 0.191, "highest_NQR_line_MHz": 0.145}, "H2": {"Vzz_1e21_V_per_m2": 2.7, "asymmetry": 0.08, "isotope": "2H", "quadrupole_coupling_size_MHz": 0.187, "highest_NQR_line_MHz": 0.144}, "H3": {"Vzz_1e21_V_per_m2": 2.72, "asymmetry": 0.08, "isotope": "2H", "quadrupole_coupling_size_MHz": 0.188, "highest_NQR_line_MHz": 0.145}, "H4": {"Vzz_1e21_V_per_m2": 2.66, "asymmetry": 0.05, "isotope": "2H", "quadrupole_coupling_size_MHz": 0.184, "highest_NQR_line_MHz": 0.14}, "H5": {"Vzz_1e21_V_per_m2": 2.65, "asymmetry": 0.04, "isotope": "2H", "quadrupole_coupling_size_MHz": 0.183, "highest_NQR_line_MHz": 0.139}, "H6": {"Vzz_1e21_V_per_m2": 2.76, "asymmetry": 0.03, "isotope": "2H", "quadrupole_coupling_size_MHz": 0.191, "highest_NQR_line_MHz": 0.145}, "H7": {"Vzz_1e21_V_per_m2": 2.75, "asymmetry": 0.07, "isotope": "2H", "quadrupole_coupling_size_MHz": 0.19, "highest_NQR_line_MHz": 0.146}, "H8": {"Vzz_1e21_V_per_m2": 2.72, "asymmetry": 0.07, "isotope": "2H", "quadrupole_coupling_size_MHz": 0.188, "highest_NQR_line_MHz": 0.144}, "H9": {"Vzz_1e21_V_per_m2": 2.71, "asymmetry": 0.09, "isotope": "2H", "quadrupole_coupling_size_MHz": 0.187, "highest_NQR_line_MHz": 0.145}, "H10": {"Vzz_1e21_V_per_m2": 3.3, "asymmetry": 0.16, "isotope": "2H", "quadrupole_coupling_size_MHz": 0.228, "highest_NQR_line_MHz": 0.18}, "H11": {"Vzz_1e21_V_per_m2": 2.69, "asymmetry": 0.07, "isotope": "2H", "quadrupole_coupling_size_MHz": 0.186, "highest_NQR_line_MHz": 0.143}, "H12": {"Vzz_1e21_V_per_m2": 2.63, "asymmetry": 0.07, "isotope": "2H", "quadrupole_coupling_size_MHz": 0.182, "highest_NQR_line_MHz": 0.14}, "H13": {"Vzz_1e21_V_per_m2": 2.82, "asymmetry": 0.06, "isotope": "2H", "quadrupole_coupling_size_MHz": 0.195, "highest_NQR_line_MHz": 0.149}, "H14": {"Vzz_1e21_V_per_m2": 2.7, "asymmetry": 0.04, "isotope": "2H", "quadrupole_coupling_size_MHz": 0.186, "highest_NQR_line_MHz": 0.142}, "H15": {"Vzz_1e21_V_per_m2": 2.71, "asymmetry": 0.07, "isotope": "2H", "quadrupole_coupling_size_MHz": 0.187, "highest_NQR_line_MHz": 0.144}, "H16": {"Vzz_1e21_V_per_m2": 2.69, "asymmetry": 0.04, "isotope": "2H", "quadrupole_coupling_size_MHz": 0.186, "highest_NQR_line_MHz": 0.142}, "H17": {"Vzz_1e21_V_per_m2": 2.82, "asymmetry": 0.07, "isotope": "2H", "quadrupole_coupling_size_MHz": 0.195, "highest_NQR_line_MHz": 0.149}, "H18": {"Vzz_1e21_V_per_m2": 2.74, "asymmetry": 0.08, "isotope": "2H", "quadrupole_coupling_size_MHz": 0.19, "highest_NQR_line_MHz": 0.146}, "H19": {"Vzz_1e21_V_per_m2": 2.67, "asymmetry": 0.08, "isotope": "2H", "quadrupole_coupling_size_MHz": 0.184, "highest_NQR_line_MHz": 0.142}, "Pt": {"Vzz_1e21_V_per_m2": null}, "C1": {"Vzz_1e21_V_per_m2": 3.22, "asymmetry": 0.24}, "C2": {"Vzz_1e21_V_per_m2": 2.54, "asymmetry": 0.12}, "C3": {"Vzz_1e21_V_per_m2": 1.46, "asymmetry": 0.76}, "C4": {"Vzz_1e21_V_per_m2": 3.18, "asymmetry": 0.14}, "C5": {"Vzz_1e21_V_per_m2": 3.07, "asymmetry": 0.09}, "C6": {"Vzz_1e21_V_per_m2": 2.49, "asymmetry": 0.07}, "C7": {"Vzz_1e21_V_per_m2": 3.24, "asymmetry": 0.12}, "O": {"Vzz_1e21_V_per_m2": 15.1, "asymmetry": 0.1, "isotope": "17O", "quadrupole_coupling_size_MHz": 9.35, "highest_NQR_line_MHz": 2.8}, "S": {"Vzz_1e21_V_per_m2": -8.68, "asymmetry": 0.55, "isotope": "33S", "quadrupole_coupling_size_MHz": 14.6, "highest_NQR_line_MHz": 7.64}, "Cl1": {"Vzz_1e21_V_per_m2": 19.6, "asymmetry": 0.17, "Vzz_axis": "towards a neighbouring Pt", "isotope": "35Cl", "quadrupole_coupling_size_MHz": 38.8, "highest_NQR_line_MHz": 19.5}, "Cl2": {"Vzz_1e21_V_per_m2": 17.9, "asymmetry": 0.26, "Vzz_axis": "towards a neighbouring Pt", "isotope": "35Cl", "quadrupole_coupling_size_MHz": 35.3, "highest_NQR_line_MHz": 17.8}}}, "structure": {"cell": {"a": 10.018, "b": 19.071, "c": 8.599, "beta": 119.2}, "sites": [["N", "4a", 0, 0.0243, 0], ["N", "4a", 0.0518, 0.1429, 0.0565], ["N", "4a", 0.234, 0.0605, 0.2338], ["H", "4a", 0.0313, 0.284, 0.5786], ["H", "4a", 0.0194, 0.2346, 0.1641], ["H", "4a", 0.0362, 0.0832, 0.5687], ["H", "4a", 0.0405, 0.4315, 0.4068], ["H", "4a", 0.0507, 0.4901, 0.5762], ["H", "4a", 0.1627, 0.4111, 0.6409], ["H", "4a", 0.1595, 0.1759, 0.322], ["H", "4a", 0.1718, 0.0436, 0.5189], ["H", "4a", 0.2011, 0.2285, 0.1802], ["H", "4a", 0.2448, 0.0106, 0.2802], ["H", "4a", 0.2808, 0.4592, 0.2764], ["H", "4a", 0.2872, 0.486, 0.9474], ["H", "4a", 0.3103, 0.4217, 0.4781], ["H", "4a", 0.3275, 0.2257, 0.9669], ["H", "4a", 0.3397, 0.3234, 0.341], ["H", "4a", 0.4175, 0.1893, 0.8481], ["H", "4a", 0.4558, 0.3747, 0.2825], ["H", "4a", 0.4845, 0.4379, 0.8452], ["H", "4a", 0.5069, 0.2866, 0.3522], ["Pt", "4a", 0.4339, 0.1105, 0.3128], ["C", "4a", 0.0518, 0.045, 0.4839], ["C", "4a", 0.0571, 0.4357, 0.5417], ["C", "4a", 0.0987, 0.0757, 0.0982], ["C", "4a", 0.1122, 0.1983, 0.189], ["C", "4a", 0.3357, 0.4671, 0.4206], ["C", "4a", 0.4227, 0.1945, 0.9773], ["C", "4a", 0.4574, 0.3345, 0.3729], ["O", "4a", 0.259, 0.0791, 0.9007], ["S", "4a", 0.4024, 0.1086, 0.0441], ["Cl", "4a", 0.1774, 0.3408, 0.9216], ["Cl", "4a", 0.4616, 0.1147, 0.5999]], "relaxed_in": "r²SCAN+rVV10", "starting_structure": "a measured one from the Crystallography Open Database"}, "ground_state": {"method": "r²SCAN+rVV10", "program": "dft", "energy_above_hull_meV_per_atom": 209, "magnetic_order": "none"}, "notes_on_the_results": {"notes": ["In 10²¹ V/m², Vzz comes out as +10.5 (asymmetry 0.53) at Pt. That isn't given as a value, since it's what is left of large parts that cancel, on which our codes have disagreed.", "By Löwdin's projections, Cl1's p orbital along the axis of Vzz holds 1.64 electrons, and the two across it 1.96 each on average; Cl2's p orbital along the axis of Vzz holds 1.66 electrons, and the two across it 1.95 each on average. These counts move charge from anions to cations, so they compare only between sites with like neighbours, and to about 0.03 electron. In our tests such counts followed large changes of a gradient, but not always those of about 10%."]}, "run_times": {"this_property": ["r²SCAN+rVV10 single point with electric field gradients (68 atoms, 63 k-points): 33 s on 16 vCPUs (AMD EPYC).", "r²SCAN+rVV10 single point (68 atoms, 63 k-points): 1.9 min on 16 vCPUs (Intel Xeon).", "Together these used 39 vCPU-minutes."]}}